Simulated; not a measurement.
{"material": "amorphous SiO₂/largely crystalline HfO₂ with an oxide layer of 50% Be and 50% Mg, at 10.9×10¹⁴ cations/cm²", "family": "thinner and thicker dipole layers between amorphous silica and largely crystalline hafnia", "design": {"dopant": "Be", "codopant": "Mg", "share": 50, "cations": 12}, "added_cations_1e14_per_cm2": {"Be": 5.44, "Mg": 5.44}, "method": "Learned potentials made this structure. NEP89 quenched the two films, and PET-MAD relaxed them, and then, with every mass set to 25 u, melted the middle of the stack at 5000 K, held it at 3200 K for 4.5 ps, cooled it to 1400 K in 9 ps and then to 100 K, and relaxed it. r²SCAN at 500 eV (PAW, Γ point, dipole correction) then relaxed it for up to 12 steps, towards 0.12 eV/Å. Atoms tagged 0 stayed where the potentials put them, and those tagged 2 moved as one body. The undoped stacks' and crystalline oxides' values were calculated beforehand in the DFT code, with the same PAW files. A threshold shift is the vacuum step of a blank, which is the same stack with a layer of HfO₂, less this stack's. The blank's layer has as many cations as this one. What HSE06 adds to the blank is taken from a blank with eight. No cell was tested for whether bonds still join the silica to the hafnia.", "check_against_measurements": "At this dose the method failed its check. With La, Al and Y, mean shifts from the blank were 0.37 V off, where predicting no shift gives 0.29, though the three came out in the measured order. From the stack with no layer, which wasn't the check's zero, they were 0.20 V off. The measured values were interpolated or scaled from other doses, and the other elements and quantities are unchecked at this one. No measured shift was compared for Be. Measured with Mg alone, in other stacks: −0.2 V (Ritzenthaler et al., ICICDT 2015) and −0.5 V (Sato et al., VLSI Symposium 2008), both at unknown doses.", "limits": "There is no silicon channel, gate metal or fixed charge, and the layer was put at the interface by hand. The potentials have no explicit long-range electrostatics. PET-MAD's energies favour large dipoles more than r²SCAN's do, so it probably exaggerates differences between layers. The slab's free faces can set its gap. The melt's height is fixed by an assumed volume for each oxide, which the added thickness mostly repeats.", "note": "This is one small glass. Its step scatters from glass to glass by 0.6 to 1.2 V, depending on the layer, so only the mean of many is a prediction. A state's shares are as the DFT code divides it among the atoms, and another division would give other shares.", "zero_of_the_shifts": "The blank only adds HfO₂ to HfO₂, which should shift nothing, yet its vacuum step lies 0.41 ± 0.05 V from that of the stack with no layer, for an unknown cause. So the zero of these shifts is unsure by about that much, and those from the blank were mostly more negative than the measured ones. This layer's mean shift is negative from the blank and positive from the stack with no layer, so the calculation doesn't show which way it moves a threshold.", "threshold_shift_of_all_cells_V": {"mean": -0.399, "standard_error": 0.084, "cells": 128, "mean_from_the_stack_with_no_layer": 0.011}, "r2SCAN": {"vacuum_step_hafnia_less_silica_eV": -0.415, "slab_gap_eV": 3.959, "highest_filled_state_shares": {"O": 0.95, "Si": 0.0, "Hf": 0.05, "Mg": 0.0, "Be": 0.0}, "lowest_empty_state_shares": {"O": 0.57, "Si": 0.04, "Hf": 0.2, "Mg": 0.17, "Be": 0.02}, "threshold_shift_V": -1.34, "largest_force_left_eV_per_angstrom": 0.083, "dopants": {"Be": {"effective_coordination_number": 3.53, "oxygen_bond_angstrom": 1.617, "share_of_its_oxygens_on_Si": 0.5, "share_of_its_oxygens_on_Hf": 0.56}, "Mg": {"effective_coordination_number": 4.19, "oxygen_bond_angstrom": 2.032, "share_of_its_oxygens_on_Si": 0.52, "share_of_its_oxygens_on_Hf": 0.67}}, "Si_O_Si_bridges": 39, "oxygens_on_one_Si": 18, "O_O_bonds": 0}, "structure_from_the_learned_potentials": {"cell_angstrom": [10.5, 10.5, 29.0], "elements": "O Si O Si O O O O O O Si O Si O O O O Si O Si O O O Si O O Si O O O O Si Si Si O O Si O Si O O O O O O O Si Si Si O Si O Si Si O Si O O O O Si O Si Si O O O O O O Si O O Hf O O Hf Hf Hf Hf O Hf O O Hf O Hf Hf Hf Hf O Hf O O O Hf O O Hf Hf O O O O O O O O O O O Hf Hf O O O O O Hf O Hf Hf O Hf Hf O O O Hf O O O O O O O Hf O O O O O O O O O O Mg Mg Be O O O Mg O Be Mg Be O O Be Be O O Mg O Be Mg", "tags": "011100111010010010100100011001100000111000110001110100000111101111111011211212222112122221111221122112222122121211212221211211122221121111121211111111111111111111111111", "positions_angstrom": [[3.092, 1.121, 7.858], [10.074, 10.481, 13.175], [5.26, 5.727, 10.14], [7.474, 10.292, 11.053], [2.183, 6.984, 6.067], [3.866, 6.94, 8.107], [1.762, 2.359, 9.649], [8.727, 10.051, 12.15], [2.809, 1.151, 11.959], [9.058, 6.115, 8.776], [2.291, 10.252, 11.514], [5.565, 9.463, 7.7], [1.804, 0.98, 8.823], [10.339, 6.903, 10.786], [3.583, 2.873, 6.044], [0.832, 9.074, 6.705], [9.849, 2.641, 10.584], [8.568, 6.41, 7.266], [1.905, 10.258, 9.912], [7.041, 9.083, 8.261], [3.903, 4.361, 8.341], [9.765, 9.86, 14.664], [1.005, 6.893, 8.378], [4.42, 4.039, 6.827], [9.868, 6.897, 6.376], [5.788, 7.592, 11.883], [6.802, 3.665, 12.336], [9.535, 0.22, 5.697], [8.294, 2.97, 8.326], [7.059, 0.481, 14.46], [3.333, 9.027, 11.948], [8.001, 0.454, 6.23], [0.483, 0.132, 6.432], [3.167, 1.306, 6.253], [6.786, 10.088, 5.492], [8.024, 4.979, 6.643], [4.895, 7.974, 15.105], [6.48, 5.247, 12.466], [10.22, 6.429, 12.323], [7.524, 7.674, 7.508], [7.779, 2.079, 6.051], [0.487, 0.898, 7.879], [7.254, 9.113, 9.897], [9.406, 7.544, 13.156], [7.997, 10.326, 7.759], [5.934, 3.531, 7.033], [3.774, 6.914, 6.463], [8.355, 2.594, 9.929], [3.086, 3.352, 15.866], [0.939, 9.743, 12.456], [7.532, 3.424, 6.975], [3.904, 5.577, 12.435], [3.947, 5.738, 9.214], [5.308, 9.598, 6.103], [4.627, 8.132, 5.751], [0.841, 7.464, 6.854], [4.285, 0.281, 5.685], [7.369, 3.512, 10.836], [7.75, 1.122, 10.218], [1.718, 3.964, 11.702], [0.804, 3.358, 10.428], [4.343, 5.45, 5.999], [0.025, 6.138, 9.388], [5.331, 6.072, 11.725], [0.512, 4.626, 9.499], [2.17, 2.687, 14.676], [9.679, 4.968, 12.571], [2.695, 5.936, 10.243], [7.785, 3.35, 13.606], [1.712, 0.873, 5.62], [2.429, 5.438, 11.762], [5.535, 2.763, 12.83], [3.836, 3.123, 21.501], [3.733, 3.044, 19.331], [8.395, 5.779, 14.871], [9.036, 8.369, 23.456], [9.566, 7.721, 15.328], [10.333, 3.118, 23.084], [2.422, 8.371, 21.983], [5.085, 3.119, 23.086], [6.557, 10.119, 21.694], [7.328, 2.212, 18.037], [0.982, 7.977, 14.976], [9.085, 6.618, 21.498], [8.728, 9.993, 19.213], [9.036, 1.371, 23.456], [10.333, 6.618, 23.084], [10.334, 10.118, 23.085], [7.67, 1.368, 21.98], [9.111, 4.664, 16.468], [2.818, 7.33, 17.665], [3.705, 6.717, 19.328], [3.291, 2.406, 17.211], [9.085, 10.117, 21.498], [3.787, 8.371, 23.459], [6.298, 2.352, 14.845], [5.343, 7.946, 19.334], [3.787, 4.875, 23.46], [2.421, 4.872, 21.984], [2.192, 10.131, 19.039], [4.234, 10.31, 18.468], [0.977, 4.869, 23.506], [3.787, 1.372, 23.458], [9.037, 4.87, 23.457], [1.308, 6.62, 21.695], [8.019, 8.214, 19.842], [9.087, 3.119, 21.498], [6.23, 8.368, 23.504], [2.511, 1.492, 19.821], [6.558, 3.118, 21.695], [6.039, 1.256, 16.669], [5.084, 10.118, 23.085], [7.411, 9.951, 16.264], [5.182, 5.575, 18.451], [6.229, 1.368, 23.507], [8.669, 0.828, 17.142], [1.308, 3.119, 21.697], [1.308, 10.121, 21.696], [7.671, 4.868, 21.98], [7.982, 1.322, 19.78], [2.42, 1.37, 21.984], [6.959, 6.598, 19.061], [10.455, 1.518, 13.415], [7.67, 8.369, 21.981], [1.966, 6.647, 16.138], [5.598, 2.782, 18.911], [2.49, 8.37, 19.909], [3.836, 10.12, 21.5], [5.084, 6.618, 23.084], [6.557, 6.618, 21.693], [3.836, 6.622, 21.5], [5.146, 9.124, 16.255], [0.187, 10.206, 18.784], [0.979, 8.369, 23.508], [7.774, 4.98, 19.866], [6.856, 9.819, 18.224], [4.035, 0.4, 16.558], [7.167, 3.59, 16.336], [2.826, 4.819, 19.739], [0.979, 1.368, 23.508], [10.042, 3.698, 14.975], [6.229, 4.868, 23.506], [4.576, 0.921, 14.521], [6.129, 10.178, 12.007], [10.463, 6.211, 16.579], [5.648, 6.558, 15.422], [3.371, 7.53, 14.819], [9.363, 3.861, 19.794], [3.621, 2.165, 13.25], [5.462, 9.377, 18.761], [9.132, 8.86, 16.979], [2.512, 4.767, 16.306], [2.104, 10.374, 16.928], [7.448, 8.218, 13.041], [4.637, 3.6, 15.37], [4.944, 8.905, 12.186], [2.114, 8.234, 13.393], [5.744, 10.462, 13.722], [9.135, 3.4, 18.019], [1.43, 6.428, 12.65], [7.207, 6.666, 15.598], [9.004, 4.419, 13.846], [7.53, 8.191, 15.058], [5.302, 8.904, 13.81], [0.009, 10.357, 16.703], [7.586, 6.233, 17.182], [0.526, 2.634, 14.304], [5.621, 4.945, 16.634]]}, "structure_after_r2SCAN": {"cell_angstrom": [10.5, 10.5, 29.0], "elements": "O Si O Si O O O O O O Si O Si O O O O Si O Si O O O Si O O Si O O O O Si Si Si O O Si O Si O O O O O O O Si Si Si O Si O Si Si O Si O O O O Si O Si Si O O O O O O Si O O Hf O O Hf Hf Hf Hf O Hf O O Hf O Hf Hf Hf Hf O Hf O O O Hf O O Hf Hf O O O O O O O O O O O Hf Hf O O O O O Hf O Hf Hf O Hf Hf O O O Hf O O O O O O O Hf O O O O O O O O O O Mg Mg Be O O O Mg O Be Mg Be O O Be Be O O Mg O Be Mg", "tags": "011100111010010010100100011001100000111000110001110100000111101111111011211212222112122221111221122112222122121211212221211211122221121111121211111111111111111111111111", "positions_angstrom": [[3.092, 1.121, 7.858], [10.121, 10.437, 13.12], [5.274, 5.68, 10.115], [7.501, 10.284, 11.03], [2.183, 6.984, 6.067], [3.866, 6.94, 8.107], [1.767, 2.362, 9.637], [8.768, 10.011, 12.1], [2.836, 1.12, 11.906], [9.058, 6.115, 8.776], [2.327, 10.214, 11.472], [5.565, 9.463, 7.7], [1.804, 0.98, 8.823], [10.388, 6.944, 10.758], [3.583, 2.873, 6.044], [0.832, 9.074, 6.705], [9.867, 2.616, 10.563], [8.568, 6.41, 7.266], [1.912, 10.235, 9.877], [7.041, 9.083, 8.261], [3.903, 4.361, 8.341], [9.824, 9.821, 14.608], [1.005, 6.893, 8.378], [4.42, 4.039, 6.827], [9.868, 6.897, 6.376], [5.832, 7.565, 11.787], [6.853, 3.655, 12.285], [9.535, 0.22, 5.697], [8.294, 2.97, 8.326], [7.163, 0.412, 14.343], [3.387, 9.004, 11.906], [8.001, 0.454, 6.23], [0.483, 0.132, 6.432], [3.167, 1.306, 6.253], [6.786, 10.088, 5.492], [8.024, 4.979, 6.643], [5.011, 7.903, 15.033], [6.507, 5.227, 12.45], [10.274, 6.425, 12.276], [7.524, 7.674, 7.508], [7.779, 2.079, 6.051], [0.487, 0.898, 7.879], [7.284, 9.106, 9.879], [9.484, 7.53, 13.128], [7.997, 10.326, 7.759], [5.934, 3.531, 7.033], [3.774, 6.914, 6.463], [8.374, 2.589, 9.915], [3.209, 3.286, 15.767], [0.984, 9.691, 12.408], [7.532, 3.424, 6.975], [3.941, 5.552, 12.412], [3.947, 5.738, 9.214], [5.308, 9.598, 6.103], [4.627, 8.132, 5.751], [0.841, 7.464, 6.854], [4.285, 0.281, 5.685], [7.402, 3.549, 10.778], [7.76, 1.126, 10.216], [1.745, 3.946, 11.691], [0.811, 3.355, 10.427], [4.343, 5.45, 5.999], [0.027, 6.139, 9.382], [5.365, 6.047, 11.692], [0.513, 4.627, 9.504], [2.277, 2.618, 14.592], [9.715, 4.96, 12.446], [2.703, 5.934, 10.24], [7.873, 3.32, 13.513], [1.712, 0.873, 5.62], [2.462, 5.414, 11.754], [5.616, 2.712, 12.754], [4.123, 3.008, 21.362], [3.946, 2.951, 19.218], [8.508, 5.702, 14.766], [9.324, 8.255, 23.317], [9.683, 7.652, 15.303], [10.621, 3.004, 22.945], [2.709, 8.256, 21.844], [5.373, 3.004, 22.947], [6.844, 10.004, 21.555], [7.531, 2.127, 17.941], [1.089, 7.976, 14.955], [9.373, 6.503, 21.359], [8.934, 9.875, 19.07], [9.324, 1.257, 23.317], [10.62, 6.503, 22.945], [10.622, 10.003, 22.946], [7.958, 1.254, 21.841], [9.247, 4.59, 16.362], [3.027, 7.232, 17.539], [3.915, 6.621, 19.208], [3.438, 2.339, 17.103], [9.373, 10.003, 21.36], [4.075, 8.257, 23.32], [6.429, 2.283, 14.759], [5.554, 7.846, 19.21], [4.074, 4.761, 23.321], [2.708, 4.757, 21.845], [2.379, 10.028, 18.942], [4.414, 10.204, 18.365], [1.265, 4.754, 23.367], [4.074, 1.257, 23.32], [9.324, 4.756, 23.318], [1.596, 6.506, 21.556], [8.24, 8.093, 19.697], [9.374, 3.004, 21.359], [6.517, 8.253, 23.365], [2.736, 1.39, 19.693], [6.846, 3.004, 21.556], [6.2, 1.186, 16.566], [5.372, 10.003, 22.946], [7.554, 9.898, 16.157], [5.39, 5.449, 18.366], [6.516, 1.254, 23.368], [8.835, 0.764, 16.999], [1.595, 3.004, 21.558], [1.595, 10.006, 21.557], [7.959, 4.754, 21.842], [8.228, 1.226, 19.648], [2.708, 1.255, 21.846], [7.164, 6.482, 18.971], [10.523, 1.472, 13.326], [7.958, 8.255, 21.842], [2.096, 6.59, 16.052], [5.796, 2.673, 18.793], [2.711, 8.262, 19.778], [4.123, 10.005, 21.362], [5.372, 6.503, 22.945], [6.844, 6.504, 21.555], [4.124, 6.507, 21.361], [5.292, 9.05, 16.167], [0.384, 10.12, 18.657], [1.266, 8.254, 23.369], [8.04, 4.86, 19.716], [7.028, 9.764, 18.125], [4.193, 0.333, 16.486], [7.314, 3.519, 16.241], [3.033, 4.721, 19.621], [1.266, 1.253, 23.369], [10.17, 3.673, 14.825], [6.516, 4.753, 23.367], [4.687, 0.837, 14.434], [6.142, 10.171, 11.949], [10.602, 6.134, 16.5], [5.771, 6.487, 15.339], [3.484, 7.475, 14.73], [9.653, 3.749, 19.65], [3.736, 2.086, 13.179], [5.653, 9.294, 18.679], [9.283, 8.8, 16.927], [2.649, 4.713, 16.182], [2.276, 10.302, 16.826], [7.517, 8.178, 13.0], [4.761, 3.516, 15.263], [4.999, 8.873, 12.128], [2.19, 8.22, 13.363], [5.822, 10.403, 13.657], [9.356, 3.299, 17.874], [1.468, 6.405, 12.637], [7.336, 6.587, 15.508], [9.096, 4.39, 13.748], [7.651, 8.113, 15.001], [5.426, 8.831, 13.738], [0.182, 10.298, 16.592], [7.754, 6.162, 17.072], [0.639, 2.59, 14.188], [5.764, 4.857, 16.532]]}, "run_times": ["melt and quench of 2 cells with the learned potential PET-MAD, 64 runs (168 atoms): 2,767 to 6,503 s each on 4 vCPUs (AMD EPYC, Intel Xeon).", "r²SCAN relaxation, 128 runs (168 atoms): 121 to 727 s each on 16 vCPUs (AMD EPYC, Intel Xeon).", "HSE06 single point, 4 runs (168 atoms): 395 to 955 s each on 16 vCPUs (AMD EPYC, Intel Xeon)."]}